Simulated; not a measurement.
{"formula": "SrCaZnAsP", "space_group": "Cmc2_1", "property": "Seebeck coefficient against doping and temperature", "of": {"carriers": "electrons"}, "method": {"name": "Boltzmann equation at a constant relaxation time, on HSE06's bands with spin–orbit coupling, as our own script fitted them to its levels and r²SCAN's", "program": "The DFT code and BoltzTraP2 26.3.1", "known_error": "In our only tests with gaps over 1 eV in r²SCAN, on three oxides and TiCoSb, whose gaps reach 2.2 eV, it fell short of all 14 measured coefficients, typically by a third. Our checks add no k-points between the lines that a note describes, so a value can occasionally be off by several times what they show, above all where many bands cross near an edge, as in a supercell."}, "notes": ["Each mass is that of one parabolic band with as many electrons and the same conductivity or Seebeck coefficient.", "The values without an axis are for grains of all orientations side by side.", "While one sign of carrier conducts, the coefficient depends on how the relaxation time changes with energy, and not on its length. The second set of values has scattering in proportion to the density of states, which in doped crystals missed measurements by more, nearly always falling short, and sometimes had the wrong sign.", "Doping only moves the Fermi level in the static crystal's bands, which is crude at 10²¹ per cm³. Phonon drag and polarons are left out, and whether the crystal can be so doped or so heated isn't calculated.", "The remaining notes are on the crystal's structure and ground state.", "The gap in r²SCAN is typically 20 to 30% too narrow, by our tests."], "caution": "Some of these results are doubtful; see the notes after them.", "values": {"net_doping_per_cm3": [1e+18, 1e+19, 1e+20, 1e+21], "seebeck_coefficient_microvolt_per_K": {"300 K": [-393, -203, -66, null], "600 K": [-487, -292, -124, null], "900 K": [-547, -350, -171, -74]}, "seebeck_coefficient_with_scattering_by_density_of_states_microvolt_per_K": {"300 K": [-345, -160, -32, null], "600 K": [-431, -237, -73, null], "900 K": [-482, -286, -108, 16]}, "seebeck_coefficient_by_axis_microvolt_per_K": {"a": {"300 K": [-393, -204, -66, null], "600 K": [-487, -292, -124, null], "900 K": [-546, -350, -171, -66]}, "b": {"300 K": [-390, -200, -54, null], "600 K": [-472, -276, -98, null], "900 K": [-522, -326, -144, -124]}, "c": {"300 K": [-394, -205, -73, null], "600 K": [-495, -301, -137, null], "900 K": [-561, -365, -187, -81]}}, "conductivity_over_relaxation_time_1e18_per_ohm_m_s": {"300 K": [0.085, 0.84, 7.7, null], "600 K": [0.08, 0.79, 7.3, null], "900 K": [0.074, 0.73, 6.9, 46]}, "conductivity_over_relaxation_time_by_axis_1e18_per_ohm_m_s": {"a": {"300 K": [0.19, 1.8, 17, null], "600 K": [0.17, 1.7, 16, null], "900 K": [0.16, 1.6, 15, 98]}, "b": {"300 K": [0.028, 0.28, 2.3, null], "600 K": [0.025, 0.25, 2.0, null], "900 K": [0.021, 0.21, 1.8, 9.7]}, "c": {"300 K": [0.04, 0.4, 3.8, null], "600 K": [0.039, 0.39, 3.8, null], "900 K": [0.038, 0.38, 3.8, 30]}}, "undoped_seebeck_coefficient_microvolt_per_K": {"600 K": -293, "900 K": -216}, "undoped_seebeck_coefficient_with_scattering_by_density_of_states_microvolt_per_K": {"600 K": -598, "900 K": -473}, "undoped_seebeck_coefficient_by_axis_microvolt_per_K": {"a": {"600 K": -663, "900 K": -475}, "b": {"600 K": 268, "900 K": 235}, "c": {"600 K": 263, "900 K": 149}}, "undoped_conductivity_over_relaxation_time_1e18_per_ohm_m_s": {"600 K": 5.2e-06, "900 K": 0.00091}, "undoped_conductivity_over_relaxation_time_by_axis_1e18_per_ohm_m_s": {"a": {"600 K": 9.5e-06, "900 K": 0.0017}, "b": {"600 K": 2.4e-06, "900 K": 0.0004}, "c": {"600 K": 3.8e-06, "900 K": 0.00068}}, "undoped_carriers_of_each_sign_per_cm3": {"600 K": 41000000000000.0, "900 K": 7700000000000000.0}, "fermi_level_above_the_conduction_band_bottom_eV": {"300 K": [-0.05, 0.02, 0.16, null], "600 K": [-0.16, -0.04, 0.14, null], "900 K": [-0.3, -0.11, 0.11, 0.5]}, "conductivity_mass_in_electron_masses": {"300 K": [0.33, 0.34, 0.37, null], "600 K": [0.35, 0.36, 0.38, null], "900 K": [0.38, 0.38, 0.41, 0.61]}, "seebeck_mass_in_electron_masses": {"300 K": [0.46, 0.46, 0.49, null], "600 K": [0.47, 0.48, 0.51, null], "900 K": [0.5, 0.51, 0.54, 0.85]}, "highest_power_factor_over_relaxation_time_1e10_W_per_m_K2_s": {"300 K": 3.9, "600 K": 12, "900 K": 25}, "doping_at_that_power_factor_per_cm3": {"300 K": 3e+19, "600 K": 9e+20, "900 K": 1e+21}, "seebeck_coefficient_at_that_power_factor_microvolt_per_K": {"300 K": -132, "600 K": -54, "900 K": -74}, "with_a_coefficient_of_at_least_100_microvolt_per_K": {"highest_power_factor_over_relaxation_time_1e10_W_per_m_K2_s": {"600 K": 11, "900 K": 22}, "doping_at_that_power_factor_per_cm3": {"600 K": 1e+20, "900 K": 4e+20}, "seebeck_coefficient_at_that_power_factor_microvolt_per_K": {"600 K": -126, "900 K": -100}}, "gap_of_these_bands_eV": 1.39}, "structure": {"cell": {"a": 4.223, "b": 16.565, "c": 6.88}, "sites": [["Sr", "4a", 0, 0.1988, 0], ["Ca", "4a", 0, 0.0244, 0.2975], ["Zn", "4a", 0, 0.4095, 0.1443], ["As", "4a", 0, 0.1642, 0.5471], ["P", "4a", 0, 0.443, 0.5058]], "relaxed_in": "r²SCAN", "starting_structure": "a calculated one from the Open Quantum Materials Database"}, "ground_state": {"method": "r²SCAN", "program": "dft", "energy_above_hull_meV_per_atom": 0, "magnetic_order": "none"}, "notes_on_the_results": {"notes": ["The bands are r²SCAN's, corrected by a fit to HSE06's own levels at 42 k-points. Near the edges the fit misses a point that is left out of it by about 3 meV, on average.", "The bands have a gap of 1.39 eV, against a gap of 1.09 eV in r²SCAN with spin–orbit coupling.", "Within 0.3 eV of their bottom, the conduction bands have minima at the zone-boundary point k = (0, 1, 0) (one valley) and at Γ (one valley, 0.21 eV higher). Here k is in the reciprocal axes of the conventional cell. Valleys with a barrier of under 15 meV between them count as one. Where two bands cross, the interpolation can make the crossing look like a valley.", "The sums count the calculated bands' states within 1.2 eV of the band edges, with BoltzTraP2's limit on the Fermi function's argument (fd._FD_XMAX) set to 60. For the second set, our script finds the mean squared velocity at each energy in bins of 0.005 meV, on up to eight randomly shifted k-meshes.", "BoltzTraP2 interpolated the bands from 329 k-points that symmetry leaves distinct, and misses further points near the edges by about 1 meV. The crystal's lattice planes lie up to 8.3 Å apart, so each k-point near a band edge was put on a line of 12 across the zone, at right angles to those planes. As a check, the sums were repeated with lines of half as many, and with a Fourier series that is smoother from one line to the next, each time with other random shifts. That changes the given tables of Seebeck coefficients and conductivities by 2% or less, with a coefficient's size taken as at least 86 μV/K and at most 500.", "The undoped values hang on the gap, and the coefficient above all on the assumption that electrons and holes have the same relaxation time. At 600 and 900 K they hold only for a perfect crystal, since a real one's defects can outnumber so few carriers. At 300 K so few carriers cross the gap that they aren't given.", "A null Seebeck coefficient at one doping is where the Fermi level would lie over 0.5 eV beyond the gap, which wasn't calculated.", "The highest power factor is sought among the dopings of 10¹⁷ to 10²¹ per cm³ that give the coefficient the carriers' own sign, and leave the Fermi level within 0.5 eV of the gap. At 600 and 900 K it is still rising at one of those limits. At 600 and 900 K its coefficient is under 100 μV/K in size, so the carriers' own conduction of heat would leave a poor thermoelectric."]}, "run_times": {"this_property": ["r²SCAN+SOC single point with band energies, 5 runs (10 atoms, 48 k-points): from 12 s (bands at 8 k-points) to 49 s (bands at 86 k-points) on 16 vCPUs (AMD EPYC), summing to 2.4 min.", "Gaussian-process model of a hybrid's correction to the bands, 3 runs: 2 s each on 4 vCPUs (AMD EPYC), summing to 6 s.", "HSE06+SOC single point with band energies, 3 runs (10 atoms, 36 k-points, light settings): from 2.1 min (bands at 9 k-points) to 2.8 min (bands at 12 k-points) on 16 vCPUs (AMD EPYC), summing to 7.2 min.", "r²SCAN+SOC single point with band energies, 2 runs (10 atoms, 48 k-points, bands at 76 k-points): 48 to 50 s each on 16 vCPUs (Intel Xeon).", "BoltzTraP2, band interpolation and Boltzmann transport, 3 runs (10 atoms, 16 bands): from 12 s to 17 s (both of those: 329 irreducible k-points) on 4 vCPUs, summing to 46 s.", "BoltzTraP2, band interpolation and search for valleys (10 atoms, 16 bands, 183 irreducible k-points): 4 s on 4 vCPUs (AMD EPYC).", "Together these used 3.1 vCPU-hours."]}}